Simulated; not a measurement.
{"formula": "HfVB3", "space_group": "Cmcm", "property": "Bader charges", "method": {"name": "r²SCAN, with Bader's analysis of the density", "program": "our DFT code", "known_error": "In our tests on over 100 crystals, our DFT code's and VASP's mean charges of an element differed by 0.01 e in the median, and by about 0.3 e at most, in perchlorates, where our DFT code's match a calculation with all the electrons."}, "notes": ["Sites are numbered by element in the order of the structure's list, and are given only where an element's atoms differ by 0.05 e or more.", "A Bader charge is not an oxidation state: in a salt it's usually smaller, and in an alloy it also counts how the atoms share the space.", "Our own script averages the atoms' charges, and gives any maximum of the density on a bond between two like atoms of a non-metal or metalloid to those atoms.", "Electrons between the atoms, as in an electride, count as an atom's unless the density has a maximum there.", "The values leave out spin–orbit coupling."], "structure": {"cell": {"a": 3.293, "b": 18.906, "c": 3.082}, "sites": [["Hf", "4c", 0, 0.0733, 0.25], ["V", "4c", 0, 0.7932, 0.25], ["B", "4c", 0, 0.3776, 0.25], ["B", "4c", 0, 0.4759, 0.25], ["B", "4c", 0, 0.6724, 0.25]], "relaxed_in": "r²SCAN", "starting_structure": "a calculated one from the Alexandria database"}, "values": {"mean_charges_e": {"Hf": 1.71, "V": 1.1, "B": -0.94}, "charges_of_unlike_sites_e": {"B1": -0.91, "B2": -0.87, "B3": -1.03}, "mean_basin_volumes_Å3": {"Hf": 10.8, "V": 9.7, "B": 9.2}}, "ground_state": {"method": "r²SCAN", "program": "our DFT code", "energy_above_hull_meV_per_atom": 88, "magnetic_order": "none"}, "run_times": {"this_property": ["Our DFT code, r²SCAN single point with Bader charges (10 atoms, 900 k-points): 34 s on 4 vCPUs (AMD EPYC)."]}}